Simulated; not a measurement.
{"formula": "CaSb10O10S6", "space_group": "C2/c", "property": "band gap under pressure", "method": {"name": "r²SCAN, from cells of slightly less and more volume with the shape and atoms relaxed, at 0 K", "program": "dft", "known_error": "In our tests of r²SCAN on nine mostly stiff crystals without moments, the gap's dE/d ln V was on average 1.0 eV from the measured one and its dE/dP 7 meV per GPa, though a soft crystal's error per GPa can be many times that."}, "notes": ["The slopes leave out spin–orbit coupling, which can change them.", "The remaining notes are on the crystal's structure and ground state.", "The gap in r²SCAN is typically 20 to 30% too narrow, by our tests."], "caution": "Some of these results are doubtful; see the notes after them.", "values": {"gap_slope_with_pressure_meV_per_GPa": -8.8, "gap_slope_with_log_volume_eV": 0.24, "least_direct_gap_slope_with_log_volume_eV": 0.37, "hydrostatic_bulk_modulus_GPa": 27.3}, "structure": {"cell": {"a": 25.599, "b": 5.721, "c": 17.142, "beta": 117.58}, "sites": [["Ca", "4e", 0, 0.0513, 0.25], ["Sb", "8f", 0.0484, 0.4932, 0.9096], ["Sb", "8f", 0.0601, 0.056, 0.0836], ["Sb", "8f", 0.097, 0.3885, 0.7501], ["Sb", "8f", 0.1638, 0.1131, 0.4503], ["Sb", "8f", 0.2261, 0.4095, 0.1324], ["O", "8f", 0.0242, 0.1698, 0.4815], ["O", "8f", 0.0298, 0.3844, 0.1796], ["O", "8f", 0.0438, 0.1439, 0.6637], ["O", "8f", 0.0615, 0.2808, 0.8251], ["O", "8f", 0.0824, 0.2451, 0.3717], ["S", "8f", 0.1723, 0.0722, 0.3119], ["S", "8f", 0.1751, 0.2533, 0.6417], ["S", "8f", 0.2043, 0.4836, 0.9742]], "relaxed_in": "r²SCAN", "starting_structure": "a measured one from the Crystallography Open Database"}, "ground_state": {"method": "r²SCAN", "program": "dft", "energy_above_hull_meV_per_atom": 0, "band_gap_eV": 2.03, "band_gap_with_spin_orbit_eV": 1.99, "magnetic_order": "none"}, "notes_on_the_results": {"notes": ["With 2% less and more volume (steps of 0.02 in ln V), and the shape and atoms relaxed, the pressure changes by +0.58 and −0.51 GPa, which is a bulk modulus of 27.3 GPa. Each 1% of volume changes a by 0.26%, b by 0.31% and c by 0.40%, and the angles too.", "The r²SCAN gap changes by −4 meV when squeezed and by +5 meV when stretched, so dE/d ln V is 0.24 eV and dE/dP is −8.8 meV per GPa.", "The least direct gap changes by −6 meV when squeezed and by +9 meV when stretched, so its dE/d ln V is 0.37 eV and its dE/dP is −13.4 meV per GPa.", "A slope of under 1 eV in the volume is within the method's error, so even its sign is unsure."]}, "run_times": {"this_property": ["r²SCAN relaxation in a fixed cell, 7 runs (54 atoms, 40 k-points): from 59 s (5 steps) to 3.3 min (9 steps) on 16 vCPUs (AMD EPYC), summing to 14 min.", "r²SCAN single point with band energies, 3 runs (54 atoms, 12 k-points, bands at 26 k-points): 31 to 35 s each on 16 vCPUs (AMD EPYC), summing to 98 s.", "Together these used 4.1 vCPU-hours."]}}